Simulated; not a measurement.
{"what": "The passage of one Cr atom through monolayer h-BN with a four-atom hole (one N and its three neighbours) whose 6 rim atoms each carry one H.", "series": ["Metals through monolayer h-BN with a four-atom hole (one N and its three neighbours) whose 6 rim atoms each carry one H (the metal changes)", "Cr through openings in monolayer h-BN (the opening changes)"], "method": "Plane-wave PAW DFT in our DFT code, with a smooth cutoff about 510 eV, Gaussian smearing of 0.01 eV, a dipole correction and a search for lower electronic states at each minimum and top. Structures, and every value that names no other method, are from r²SCAN+rVV10 on Γ alone, at its own lattice constant. The values of HSE06+rVV10, rev-vdW-DF2, RPBE are single points at those structures, and not their own minima or saddles. HSE06's rVV10 has our DFT code's own fitted damping. RPBE has no dispersion. The periodic cell is neutral, with one guest, and the sheet free-standing, with no substrate, metal film or field. Energies are static, with no zero-point or thermal terms, and with collinear spin and no spin–orbit coupling.", "search": "The learned potential PET-MAD-S 1.6 proposed the structures: it dropped the atom on up to ten spots of each face (or of one, where they're alike) and put it at 16 random places in the sheet, all within 3.1 Å of the defect's middle, and relaxed 4 ways through, of which 2 had their minima relaxed in DFT. The minima and tops given here were then relaxed in r²SCAN+rVV10, with every atom free and the cell fixed, the tops by a climbing elastic band. The atom was also dropped into the widest channel in r²SCAN+rVV10 itself. The path is the lowest over all those hops, which may be joined through copies by symmetry. Hops that looked far lower than the highest weren't climbed. No path was tried on which the atom stays behind in place of one of the sheet's, so a lower route may exist.", "lab_check": "The barriers are unchecked, as we found no measured one for a metal's passage through a known opening. Against related measurements, mostly on supported sheets or bulk crystals, r²SCAN+rVV10 missed two of our marks. Taking a top under the free atom's energy plus 0.3 eV as passable, it gave 4 of 5 reported outcomes (3 of them inferred with DFT's help), but not the only one that was blocked, Au at bilayer silica. For K on graphene it gave a binding 46% (0.46 eV) stronger, and a height just over 7% lower, than those on graphite, against marks of 25% and 7%. It met our marks on 6 bond lengths in graphene's holes (1.2% off on average; 4 are EXAFS fits of N-doped carbon powders) and on adatoms' sites and magnetism (5 of 6 right, but not Co's site).", "known_errors": "The search can miss a lower path or minimum. A second one, with other random starts and twice the effort, moved 5 of 58 random cases' barriers by over 0.1 eV: one down by 0.4 eV (53%), and four up by 8 to 14%. Another learned potential led DFT to a barrier over 0.1 eV lower in 2 of 27 (by 4 to 5%), and to such a deeper minimum in 1 of 28 (by 7% of its binding). Cells about twice as large moved 10 barriers by 0.05 eV on average (1.5% of their mean, but 45% of the smallest), and their binding energies by up to 7%, though the cases that depend most on the k-mesh weren't among them. In 4 cases VASP, on the same structures, differed by up to 0.02 eV in the barrier (at most 8%) and up to 0.13 eV in the binding energy (29% of that one).", "definitions": "A minimum counts if the guest has pulled none of the sheet's atoms from its place and lies within 3.9 Å of the defect's axis, or else only where no other was found. A landing is the lowest such one that an atom dropped from that side relaxed into, which can lie within the sheet, or at which the proposed paths stopped at over 0.5 Å from the middle on that side, if the way from there has the same top. A barrier is the path's top over that landing, so it leaves out the energy to get away again afterwards. The binding energy is the free atom's and the empty sheet's, less that of the deepest minimum that counts, which needn't lie on the path. A height is over the sheet's middle plane, as that lies about the atom. The solid metal is antiferromagnetic bcc Cr.", "empty_sheet": {"cell": "B33N35H6", "unstrained_lattice_constant_A": 2.499, "faces_are_alike": true, "widest_straight_channel_radius_to_the_nuclei_A": 1.78, "buckling_A": 1.79, "cell_moment_muB": {"r²SCAN+rVV10": 0.0, "HSE06+rVV10": 0.0, "rev-vdW-DF2": 0.0, "RPBE": 0.0}, "highest_filled_and_lowest_empty_level_from_the_upper_vacuum_eV": {"r²SCAN+rVV10": [-5.99, -0.99], "HSE06+rVV10": [-6.55, -1.15]}, "about": "This is the lowest form that was found from starts near the plain cut. One whose atoms have hopped to other sites could be lower.", "largest_move_as_the_opening_relaxed_A": 1.51}, "free_atom_moment_muB": {"r²SCAN+rVV10": 6.0, "HSE06+rVV10": 6.0, "rev-vdW-DF2": 6.0, "RPBE": 6.0}, "energies": {"barrier_from_above_eV": {"r²SCAN+rVV10": 1.11, "HSE06+rVV10": 1.21, "rev-vdW-DF2": 1.06, "RPBE": 1.17}, "binding_energy_eV": {"r²SCAN+rVV10": 0.31, "HSE06+rVV10": 0.23, "rev-vdW-DF2": 0.29, "RPBE": -0.1}, "top_over_the_free_atom_eV": {"r²SCAN+rVV10": 0.8, "HSE06+rVV10": 0.98, "rev-vdW-DF2": 0.76, "RPBE": 1.27}, "deepest_minimum_over_the_solid_metal_eV": {"r²SCAN+rVV10": 3.44}, "top_over_the_solid_metal_eV": {"r²SCAN+rVV10": 4.55}, "deepest_minimum_over_an_adatom_on_the_perfect_sheet_eV": {"r²SCAN+rVV10": -0.05, "HSE06+rVV10": -0.04, "rev-vdW-DF2": -0.05, "RPBE": -0.03}, "top_over_an_adatom_on_the_perfect_sheet_eV": {"r²SCAN+rVV10": 1.06, "HSE06+rVV10": 1.17, "rev-vdW-DF2": 1.01, "RPBE": 1.14}}, "agreement": {"barrier_from_above": "The 4 functionals span 0.15 eV (14% of r²SCAN+rVV10's value), and agree on the sign.", "binding_energy": "The 4 functionals span 0.41 eV (132% of r²SCAN+rVV10's value), and differ in sign.", "top_over_the_free_atom": "The 4 functionals span 0.51 eV (64% of r²SCAN+rVV10's value), and agree on the sign."}, "rates": {"about": "log₁₀ of the passages a second of an atom at the upper landing, by Arrhenius's law with an assumed, and not calculated, attempt frequency of 10¹³ per second. It leaves out getting away on the far side, and the atom's leaving by easier ways.", "at_100_C": {"r²SCAN+rVV10": -2.0, "HSE06+rVV10": -3.3, "rev-vdW-DF2": -1.3, "RPBE": -2.8, "spread_in_decades": 2.0}, "at_400_C": {"r²SCAN+rVV10": 4.7, "HSE06+rVV10": 3.9, "rev-vdW-DF2": 5.1, "RPBE": 4.2, "spread_in_decades": 1.1}}, "landing_from_above": {"height_A": 2.59, "nearest_neighbours_A": {"B": [2.75]}, "guest_hirshfeld_moment_muB": 5.59, "guest_bader_charge_e": 0.11, "largest_move_of_a_sheet_atom_A": 1.54, "cell_moment_muB": {"r²SCAN+rVV10": 6.0, "HSE06+rVV10": 6.0, "rev-vdW-DF2": 6.0, "RPBE": 6.0}, "highest_filled_and_lowest_empty_level_from_the_upper_vacuum_eV": {"r²SCAN+rVV10": [-4.05, -1.73], "HSE06+rVV10": [-4.44, -1.99]}}, "top_of_the_path": {"height_A": 0.0, "nearest_neighbours_A": {"H": [2.21, 2.21], "N": [2.28, 2.28]}, "guest_hirshfeld_moment_muB": 4.97, "guest_bader_charge_e": 0.3, "largest_move_of_a_sheet_atom_A": 1.7, "cell_moment_muB": {"r²SCAN+rVV10": 6.0, "HSE06+rVV10": 6.0, "rev-vdW-DF2": 6.0, "RPBE": 6.0}, "highest_filled_and_lowest_empty_level_from_the_upper_vacuum_eV": {"r²SCAN+rVV10": [-3.07, -1.66], "HSE06+rVV10": [-3.26, -1.6]}, "energy_of_bending_the_sheet_alone_eV": 0.82}, "path": {"about": "From above to below, in r²SCAN+rVV10. Energies count from the landing from above, and the images' include the smearing's entropy.", "steps": [{"minimum_eV": 0.0, "height_A": 2.59, "nearest_neighbours_A": {"B": [2.75]}}, {"hop": "climbed", "top_eV": 0.2, "images_height_A": [2.59, 2.57, 2.66, 2.28, 1.95, 2.31, 2.74, 2.6, 2.59], "images_eV": [0.0, 0.02, 0.06, 0.12, 0.2, 0.12, 0.06, 0.02, 0.0], "images_cell_moment_muB": [6.0, 6.0, 6.0, 6.0, 6.0, 6.0, 6.0, 6.0, 6.0]}, {"minimum_eV": 0.0, "height_A": 2.59, "nearest_neighbours_A": {"B": [2.76]}}, {"hop": "a copy of another by symmetry", "top_eV": 1.11, "images_height_A": [2.59, 2.56, 2.5, 2.54, 2.3, 1.68, 0.0, -1.7, -2.59], "images_eV": [0.0, 0.02, 0.24, 0.05, 0.04, 0.4, 1.11, 0.41, 0.0], "images_cell_moment_muB": [6.0, 6.0, 6.0, 6.0, 6.0, 6.0, 6.0, 6.0, 6.0], "its_dips_relaxed": [{"minimum_eV": 0.0, "height_A": 2.59, "nearest_neighbours_A": {"B": [2.75]}}]}, {"minimum_eV": 0.0, "height_A": -2.59, "nearest_neighbours_A": {"B": [2.75]}}], "crosses_this_far_from_the_axis_A": 0.8}, "structures": {"about": "Cartesian positions in Å, from r²SCAN+rVV10, of the guest and of 24 of the sheet's atoms about its way.", "cell": [[14.996, 0.0, 0.0], [-7.498, 12.987, 0.0], [0.0, 0.0, 14.0]], "empty": ["B -2.49 2.89 -0.25", "N -1.26 2.27 -0.64", "B 1.25 -3.62 0.19", "N 1.32 -2.20 0.01", "N 2.57 -0.04 -0.01", "B 0.00 2.96 -0.64", "N 1.26 2.33 -0.90", "N 0.00 4.36 -0.31", "B 2.54 -1.47 0.00", "N 3.78 -2.18 0.00", "B 3.76 0.72 -0.18", "B 2.51 2.92 -0.52", "N 3.74 2.17 -0.34", "B -3.75 0.71 0.24", "N -2.59 -0.04 0.63", "B -1.27 -3.64 0.52", "B -2.57 -1.48 0.64", "N -1.39 -2.25 0.89", "H -0.58 -1.79 1.28", "H -1.76 0.47 0.88", "H -1.28 1.29 -0.89", "H 1.27 1.40 -1.28", "H 1.71 0.46 0.17", "H 0.46 -1.71 -0.17"], "landing_from_above": ["Cr 2.03 -1.09 2.02", "B -2.50 2.89 0.21", "N -1.24 2.24 0.06", "B 1.26 -3.61 -0.24", "N 1.33 -2.22 -0.64", "N 2.64 -0.07 -0.91", "B 0.00 2.93 0.03", "N 1.25 2.24 0.01", "N 0.00 4.37 0.00", "B 2.56 -1.48 -0.66", "N 3.78 -2.18 -0.32", "B 3.79 0.72 -0.53", "B 2.51 2.90 -0.18", "N 3.75 2.16 -0.34", "B -3.79 0.71 0.54", "N -2.65 -0.08 0.92", "B -1.26 -3.61 0.25", "B -2.57 -1.49 0.65", "N -1.34 -2.23 0.65", "H -0.50 -1.76 0.95", "H -1.86 0.38 1.33", "H -1.24 1.25 -0.09", "H 1.25 1.26 0.25", "H 1.83 0.41 -1.25", "H 0.47 -1.75 -0.85"], "top_of_the_path": ["Cr 0.65 0.38 0.00", "B -2.53 2.94 -0.70", "N -1.27 2.41 -1.19", "B 1.28 -3.66 0.70", "N 1.45 -2.31 1.19", "N 2.68 -0.05 0.95", "B -0.01 3.02 -0.88", "N 1.30 2.35 -0.95", "N -0.01 4.37 -0.38", "B 2.61 -1.52 0.88", "N 3.77 -2.20 0.38", "B 3.77 0.71 0.33", "B 2.50 2.91 -0.33", "N 3.69 2.13 0.00", "B -3.77 0.71 -0.34", "N -2.59 -0.06 -0.17", "B -1.27 -3.62 0.33", "B -2.56 -1.48 -0.01", "N -1.35 -2.21 0.16", "H -0.50 -1.65 0.05", "H -1.68 0.39 -0.06", "H -1.26 1.46 -1.52", "H 1.44 1.62 -1.65", "H 2.12 0.43 1.65", "H 0.63 -1.81 1.52"]}, "run_times": ["relaxation with r²SCAN+rVV10 in our DFT code (2 atoms): 4 s on 8 vCPUs (AMD EPYC).", "starting structures, relaxed by the learned potential PET-MAD-S 1.6 (74 atoms): 88 s on 4 vCPUs (AMD EPYC).", "r²SCAN+rVV10 relaxations in our DFT code, with searches for lower electronic states, 22 runs (74 to 75 atoms): 30 to 1,144 s each on 16 vCPUs (AMD EPYC, AMD EPYC 9755, AMD EPYC 9R45, Intel Xeon, Intel Xeon 6975P-C).", "a search for resting places and paths, by the learned potential PET-MAD-S 1.6 (75 atoms): 988 s on 8 vCPUs (Intel Xeon).", "r²SCAN+rVV10 climbing elastic band in our DFT code, with a search for lower electronic states at its top, 4 runs (75 atoms): 597 to 818 s each on 16 vCPUs (AMD EPYC, Intel Xeon).", "single points in our DFT code, with searches for lower electronic states, by r²SCAN+rVV10, rev-vdW-DF2, RPBE, 4 runs (1 to 75 atoms): 37 to 337 s each on 16 vCPUs (AMD EPYC, Intel Xeon).", "HSE06+rVV10 single point in our DFT code, started from r²SCAN+rVV10's, with searches for lower electronic states, 3 runs (1 to 75 atoms): 13 to 21 s each on one H100.", "single points in our DFT code, with searches for lower electronic states, by r²SCAN+rVV10 (74 atoms): 38 s on 16 vCPUs (Intel Xeon).", "HSE06+rVV10 single point in our DFT code, started from r²SCAN+rVV10's, with searches for lower electronic states (74 atoms): 24 s on one H200.", "r²SCAN+rVV10 relaxation of the solid metal in our DFT code (2 atoms): 12 s on 8 vCPUs (AMD EPYC)."]}